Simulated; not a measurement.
{"subject": "A step of wet etching: the Ge–Si bond of Ge(SiH₃)(OH)₂–SiH₃, attacked in water by H₂O₂, as an oxidant, with 2 further water molecules", "context": "The cluster is a free molecule that stands for one site of SiGe, with no lattice to hold it. The etchant is met in peroxide baths. Clusters and etchants are crossed systematically, so this needn't be a workable etch, and one step's rate isn't a film's etch rate.", "cluster_smiles": "[OH][Ge:1]([OH])([SiH3])[SiH3:2]", "etchant_smiles": "[OH:3][OH:4]", "numbered_atoms": "1 is the centre, 2 leaves it, and 3 or an atom like it attacks, and parts from 4. Protons on N, O, S and halogens are free to move, so the names are of the starting forms.", "total_charge": 0, "method": {"search": "A learned potential (OrbMol-v2), with a correction for the solvent that we fitted to DFT, searched at random for the complexes, intermediates and saddles, with protons passing directly or by way of the other molecules. It kept only paths on which the named etchant breaks the named bond, though a water may bind the centre too, and which leave the cluster's other bonds whole. So an attack by another of the molecules, on another bond or on a capping group may be faster. Most of that search ran on a quicker network that we taught to copy the potential, which then refined the lowest. All structures are closed shells, so no path by way of radicals, or of the solid's own electrons and holes, was searched.", "structures_and_vibrations": "B3LYP-D4 in PySCF, in a C-PCM continuum of water with SMD's radii (but at least 2 Å for metals), then converged the lowest candidates, followed each saddle downhill to both its ends by relaxations in short steps, and gave the vibrations, by differences of its forces. Its basis is def2-SVP on H to F, and def2-TZVP on heavier atoms without the main groups' f functions, with diffuse functions on N, chalcogens and halogens. Every structure, vibration and energy here is from DFT or beyond. ", "energies": "Final energies are single points by PySCF, in the def2-TZVPD basis with density fitting, in SMD's continuum of water at 25 °C, with SMD18's radii for Br and I and at least 2 Å for each metal. Elements past Kr have def2's scalar-relativistic core potentials, and there is no other relativity, no spin–orbit coupling and no counterpoise correction. The second continuum is C-PCM, with 1.2 times the van der Waals radii (1.32 Å for H, and at least 2.4 Å for metals) and no surface tensions. The values in a vacuum are on the same structures. There most ions with two or more negative charges don't bind their last electrons, which only the basis holds in. CCSD(T) is a composite estimate of its basis limit in a vacuum, with ωB97M-V's solvation energy added: Hartree–Fock in quadruple zeta, MP2's correlation extrapolated from triple and quadruple zeta (both by PySCF), and Psi4's DLPNO-CCSD(T) less its local MP2 in triple zeta, with its normal cut-offs, but for a tight one on pairs and looser ones on triples. The bases are jun-cc-pV(n+d)Z for H, B to F and Al to Cl, cc-pwCVnZ for the d block, and aug-cc-pwCVnZ less its highest diffuse shell for the heavier p block, with core potentials from Cu on. The d block's outer cores and the heavier p block's d shells are correlated, and other cores are frozen. On 14 small reactions of ours, the local approximation was 0.014 eV (0.6% of their mean size) from canonical CCSD(T) on average, and at most 0.04 eV (3%), and bound every complex a little too weakly.", "charges_and_bond_orders": "Charges, Wiberg's bond orders (both in intrinsic atomic orbitals) and frontier levels are ωB97M-V's in SMD. Atoms are numbered by their lines in that point's own structure, and angles are in degrees.", "free_energies": "A free energy adds to each method's energy the zero-point and thermal terms of a rigid rotor and harmonic oscillator, with Grimme's free-rotor entropy for soft modes, at 1 mol/L. Each state is the lowest arrangement that was found for it, with no symmetry number or entropy of conformers, so values are for one bond. Changes of conformer and of hydrogen bonds, the moves of protons away from an intermediate's centre or within the reactants' and products' complexes, and a metal's uptake of water are all taken to be fast.", "barriers_and_rates": "The barrier is the largest rise in free energy along the path, from the separate reactants, their complex, or any intermediate that is reached before that rise's top. B3LYP-D4, with estimated thermal terms, judges which minima off the path are so reached. But where such a minimum seemed deep enough to raise the barrier, and its way in lay within about 30 kJ/mol of that top, ωB97M-V at 25 °C settles it for all methods. Every method's barrier is along the path that is lowest by ωB97M-V, which needn't be its own lowest. Rates are Eyring's, with no tunnelling or recrossing. The continuum is that of pure water at 25 °C at every temperature, which is a rough stand-in for a hot or concentrated bath, and its own entropy is counted in the energy. Bringing molecules together costs a gas's entropy here, so a barrier from the separate reactants probably grows too fast with temperature, by roughly 15 kJ/mol in 100 K, and these rates give no reliable activation energy."}, "known_errors": "These calculations missed their check against measurements, in every method. On 31 measured rates of molecules in water, ωB97M-V's barriers are 13 kJ/mol (17%) off on average, which is over a hundredfold in rate. It orders 49 of 53 clearly different pairs of molecules' rates rightly, but its differences are about as far off as the measured ones are large. Against 19 etch rates of Si, Ge and their compounds, each taken as one site's barrier, it's 27 kJ/mol (30%) off, and orders only 16 of 21 clear pairs rightly, so it doesn't predict selectivities. Its 22 activation energies are 30 kJ/mol (51%) too low on average. No molecule tested an oxidation, fluoride's attack on Si, or any bond of Si or Ge but Si–O, and nothing tested HfO₂, ZrO₂, a low-k film or any III–V compound but AlN. For bonds of Ge, ωB97M-V rightly makes SiGe slower than Si in TMAH, but with a barrier 40 kJ/mol (46%) too high. That of Ge in H₂O₂ is 57 (83%) too high, which wrongly makes it slower than Si there, though it really etches far faster. In our oxidations by peroxides, ωB97M-V is on average 14 kJ/mol (about 12% of the barrier) above CCSD(T) at 100 highest saddles whose O–O is over 1.7 Å, by up to 49, but on average level with it at 292 shorter ones. So a barrier with a long O–O is probably too high, and its choice between two mechanisms with unlike O–O lengths is unreliable. The products' complex is the lowest oxidised form that was found, which may lie further steps beyond the last saddle. In our own tests, three new searches in place of the one, with an earlier and less thorough way of following them up, moved 102 barriers by 4 kJ/mol (6%) on average, 13 of them by over 10, and by at most 26. Converging and vibrating the structures again in a triple-zeta basis on every atom moved 21 smaller cases' barriers by 1.2 kJ/mol (1.4%) on average, and by at most 4. The forces leave out the grid's response. Adding it, on a finer grid, moved 34 structures' free energies by 0.3 kJ/mol on average (0.4% of a typical barrier), and by at most 3.", "separate_reactants": {"about": "The zero of every level is the cluster alone at 1 mol/L, and the etchant together with its waters at 1 mol/L, each in the continuum. The etchant's waters are arranged as in a further search, for forms with fewer hydrogen bonds, whose softer vibrations lower the free energy. ", "cluster": {"centre": "Ge2", "centre's_charge": 0.85, "centre's_neighbours": [{"atoms": "Ge2–Si5", "group": "SiH₃, which leaves", "length_ang": 2.409, "bond_order": 0.93, "charge": 0.41}, {"atoms": "Ge2–O1", "group": "OH", "length_ang": 1.83, "bond_order": 0.74, "charge": -0.89, "hydrogen_bonds_accepted": 0, "angle_from_the_leaving_atom": 109}, {"atoms": "Ge2–O3", "group": "OH", "length_ang": 1.83, "bond_order": 0.74, "charge": -0.89, "hydrogen_bonds_accepted": 0, "angle_from_the_leaving_atom": 110}, {"atoms": "Ge2–Si4", "group": "SiH₃", "length_ang": 2.398, "bond_order": 0.96, "charge": 0.44, "angle_from_the_leaving_atom": 123}], "highest_filled_eV": -9.511, "lowest_empty_eV": 0.824}, "etchant_with_its_waters": {"molecules": "H₂O₂ + 2 H₂O", "highest_filled_eV": -10.592, "imaginary_modes_counted_as_real_per_cm": ["34i"]}}, "mechanism": "oxidation in several steps", "lowest_path_found": [{"point": "the reactants' complex", "molecules": "GeSi₂H₈O₂ + H₂O₂ + 2 H₂O", "free_energy_at_25_C_kJ_per_mol": {"ωB97M-V": 23.0, "PBE0-D3(BJ)": 17.4, "r²SCAN-D4": 14.5, "LC-ωPBE-D3(BJ)": 25.2, "ωB97M-V in C-PCM": 21.1}, "energy_without_thermal_terms_by_ωB97M-V_kJ_per_mol": -46.2, "centre": "Ge2", "centre's_charge": 0.83, "centre's_neighbours": [{"atoms": "Ge2–Si5", "group": "SiH₃, which leaves", "length_ang": 2.403, "bond_order": 0.95, "charge": 0.44}, {"atoms": "Ge2–O1", "group": "OH", "length_ang": 1.848, "bond_order": 0.71, "charge": -0.83, "hydrogen_bonds_accepted": 1, "angle_from_the_leaving_atom": 110}, {"atoms": "Ge2–O3", "group": "OH", "length_ang": 1.826, "bond_order": 0.75, "charge": -0.85, "hydrogen_bonds_accepted": 1, "angle_from_the_leaving_atom": 104}, {"atoms": "Ge2–Si4", "group": "SiH₃", "length_ang": 2.404, "bond_order": 0.95, "charge": 0.43, "angle_from_the_leaving_atom": 124}]}, {"point": "saddle 1", "what": "Between the two ends of its descents, Si5–O7 forms, H19 moves from O7 to O9 and H23 moves from O9 to O8.", "unstable_mode_per_cm": "424i", "that_mode_mostly_changes": ["O9–H23", "O8–H23"], "free_energy_at_25_C_kJ_per_mol": {"ωB97M-V": 86.4, "PBE0-D3(BJ)": 78.4, "r²SCAN-D4": 67.5, "LC-ωPBE-D3(BJ)": 89.1, "ωB97M-V in C-PCM": 89.0}, "energy_without_thermal_terms_by_ωB97M-V_kJ_per_mol": 23.8, "note": "By ωB97M-V, with the thermal terms, it lies under a neighbouring minimum, and so is no barrier from that side.", "centre": "Ge2", "centre's_charge": 0.79, "centre's_neighbours": [{"atoms": "Ge2–Si5", "group": "SiH₃(O), which leaves", "length_ang": 2.419, "bond_order": 0.87, "charge": 0.56}, {"atoms": "Ge2–O1", "group": "OH", "length_ang": 1.885, "bond_order": 0.64, "charge": -0.83, "hydrogen_bonds_accepted": 1, "angle_from_the_leaving_atom": 107}, {"atoms": "Ge2–O3", "group": "OH", "length_ang": 1.838, "bond_order": 0.75, "charge": -0.89, "hydrogen_bonds_accepted": 0, "angle_from_the_leaving_atom": 112}, {"atoms": "Ge2–Si4", "group": "SiH₃", "length_ang": 2.404, "bond_order": 0.95, "charge": 0.41, "angle_from_the_leaving_atom": 129}], "other_changing_bonds": [{"atoms": "Si5–O7", "length_ang": 1.951, "bond_order": 0.32}, {"atoms": "O7–H19", "length_ang": 1.529, "bond_order": 0.19}, {"atoms": "O8–H23", "length_ang": 1.161, "bond_order": 0.47}, {"atoms": "O9–H19", "length_ang": 1.03, "bond_order": 0.65}, {"atoms": "O9–H23", "length_ang": 1.261, "bond_order": 0.37}]}, {"point": "intermediate 1", "what": "an intermediate with the bond whole", "molecules": "GeSi₂H₉O₄⁻ + H₃O⁺ + H₂O", "free_energy_at_25_C_kJ_per_mol": {"ωB97M-V": 89.9, "PBE0-D3(BJ)": 83.2, "r²SCAN-D4": 72.8, "LC-ωPBE-D3(BJ)": 94.3, "ωB97M-V in C-PCM": 93.1}, "energy_without_thermal_terms_by_ωB97M-V_kJ_per_mol": 22.9, "centre": "Ge2", "centre's_charge": 0.78, "centre's_neighbours": [{"atoms": "Ge2–Si5", "group": "SiH₃(O), which leaves", "length_ang": 2.424, "bond_order": 0.86, "charge": 0.58}, {"atoms": "Ge2–O1", "group": "OH", "length_ang": 1.9, "bond_order": 0.62, "charge": -0.81, "hydrogen_bonds_accepted": 1, "angle_from_the_leaving_atom": 107}, {"atoms": "Ge2–O3", "group": "OH", "length_ang": 1.836, "bond_order": 0.75, "charge": -0.89, "hydrogen_bonds_accepted": 0, "angle_from_the_leaving_atom": 113}, {"atoms": "Ge2–Si4", "group": "SiH₃", "length_ang": 2.405, "bond_order": 0.95, "charge": 0.42, "angle_from_the_leaving_atom": 130}]}, {"point": "saddle 2", "what": "Between the two ends of its descents, H20 moves from O8 to O3.", "unstable_mode_per_cm": "407i", "that_mode_mostly_changes": ["O3–H20", "O8–H20"], "free_energy_at_25_C_kJ_per_mol": {"ωB97M-V": 85.5, "PBE0-D3(BJ)": 79.1, "r²SCAN-D4": 68.7, "LC-ωPBE-D3(BJ)": 90.7, "ωB97M-V in C-PCM": 86.6}, "energy_without_thermal_terms_by_ωB97M-V_kJ_per_mol": 23.5, "note": "By ωB97M-V, with the thermal terms, it lies under a neighbouring minimum, and so is no barrier from that side.", "centre": "Ge2", "centre's_charge": 0.77, "centre's_neighbours": [{"atoms": "Ge2–Si5", "group": "SiH₃(O), which leaves", "length_ang": 2.43, "bond_order": 0.85, "charge": 0.6}, {"atoms": "Ge2–O1", "group": "OH", "length_ang": 1.831, "bond_order": 0.77, "charge": -0.88, "hydrogen_bonds_accepted": 0, "angle_from_the_leaving_atom": 113}, {"atoms": "Ge2–O3", "group": "OH", "length_ang": 1.924, "bond_order": 0.58, "charge": -0.76, "hydrogen_bonds_accepted": 1, "angle_from_the_leaving_atom": 102}, {"atoms": "Ge2–Si4", "group": "SiH₃", "length_ang": 2.409, "bond_order": 0.94, "charge": 0.41, "angle_from_the_leaving_atom": 131}], "other_changing_bonds": [{"atoms": "O3–H20", "length_ang": 1.263, "bond_order": 0.37}, {"atoms": "O8–H20", "length_ang": 1.158, "bond_order": 0.47}]}, {"point": "intermediate 2", "what": "an intermediate with the bond whole", "molecules": "GeSi₂H₁₀O₄ + 2 H₂O", "free_energy_at_25_C_kJ_per_mol": {"ωB97M-V": 73.6, "PBE0-D3(BJ)": 73.1, "r²SCAN-D4": 59.9, "LC-ωPBE-D3(BJ)": 97.6, "ωB97M-V in C-PCM": 71.9}, "energy_without_thermal_terms_by_ωB97M-V_kJ_per_mol": 15.1, "centre": "Ge2", "centre's_charge": 0.59, "centre's_neighbours": [{"atoms": "Ge2–Si5", "group": "SiH₃(O), which leaves", "length_ang": 2.774, "bond_order": 0.42, "charge": 0.83}, {"atoms": "Ge2–O1", "group": "OH", "length_ang": 1.857, "bond_order": 0.76, "charge": -0.89, "hydrogen_bonds_accepted": 0, "angle_from_the_leaving_atom": 121}, {"atoms": "Ge2–O3", "group": "OH₂", "length_ang": 2.031, "bond_order": 0.48, "charge": -0.69, "hydrogen_bonds_accepted": 0, "angle_from_the_leaving_atom": 109}, {"atoms": "Ge2–Si4", "group": "SiH₃", "length_ang": 2.449, "bond_order": 0.95, "charge": 0.37, "angle_from_the_leaving_atom": 130}]}, {"point": "saddle 3", "what": "Between the two ends of its descents, Ge2–O6 forms, Ge2–Si5 breaks, O6–O7 breaks, H19 moves from O8 to O7, H21 moves from O9 to O8 and H22 moves from O3 to O9.", "unstable_mode_per_cm": "291i", "that_mode_mostly_changes": ["O6–O7", "Ge2–O6"], "free_energy_at_25_C_kJ_per_mol": {"ωB97M-V": 93.4, "PBE0-D3(BJ)": 86.1, "r²SCAN-D4": 59.3, "LC-ωPBE-D3(BJ)": 125.7, "ωB97M-V in C-PCM": 89.2}, "energy_without_thermal_terms_by_ωB97M-V_kJ_per_mol": 30.8, "centre": "Ge2", "centre's_charge": 0.63, "centre's_neighbours": [{"atoms": "Ge2–Si5", "group": "SiH₃(O), which leaves", "length_ang": 2.777, "bond_order": 0.37, "charge": 0.84}, {"atoms": "Ge2–O1", "group": "OH", "length_ang": 1.855, "bond_order": 0.75, "charge": -0.89, "hydrogen_bonds_accepted": 0, "angle_from_the_leaving_atom": 113}, {"atoms": "Ge2–O3", "group": "OH₂", "length_ang": 2.041, "bond_order": 0.46, "charge": -0.68, "hydrogen_bonds_accepted": 0, "angle_from_the_leaving_atom": 106}, {"atoms": "Ge2–Si4", "group": "SiH₃", "length_ang": 2.443, "bond_order": 0.95, "charge": 0.39, "angle_from_the_leaving_atom": 139}, {"atoms": "Ge2–O6", "group": "O(O)(Si)", "length_ang": 2.558, "bond_order": 0.18, "charge": -0.56, "hydrogen_bonds_accepted": 0, "angle_from_the_leaving_atom": 37}], "other_changing_bonds": [{"atoms": "O3–H22", "length_ang": 1.03, "bond_order": 0.64}, {"atoms": "O6–O7", "length_ang": 1.588, "bond_order": 0.85}, {"atoms": "O9–H22", "length_ang": 1.527, "bond_order": 0.19}]}, {"point": "the products' complex", "molecules": "GeSi₂H₈O₃ + 3 H₂O", "free_energy_at_25_C_kJ_per_mol": {"ωB97M-V": -436.3, "PBE0-D3(BJ)": -419.1, "r²SCAN-D4": -433.2, "LC-ωPBE-D3(BJ)": -427.8, "ωB97M-V in C-PCM": -442.1}, "energy_without_thermal_terms_by_ωB97M-V_kJ_per_mol": -505.1, "centre": "Ge2", "centre's_charge": 1.3, "centre's_neighbours": [{"atoms": "Ge2–Si5", "group": "SiH₃(O), which leaves", "length_ang": 3.165, "bond_order": 0, "charge": 1.01}, {"atoms": "Ge2–O1", "group": "OH", "length_ang": 1.786, "bond_order": 0.81, "charge": -0.89, "hydrogen_bonds_accepted": 0}, {"atoms": "Ge2–O3", "group": "OH", "length_ang": 1.79, "bond_order": 0.79, "charge": -0.9, "hydrogen_bonds_accepted": 0}, {"atoms": "Ge2–Si4", "group": "SiH₃", "length_ang": 2.388, "bond_order": 0.93, "charge": 0.45}, {"atoms": "Ge2–O6", "group": "O(Si)", "length_ang": 1.827, "bond_order": 0.66, "charge": -0.97, "hydrogen_bonds_accepted": 1}]}], "barrier": {"at_25_C_kJ_per_mol": {"ωB97M-V": 93.4, "PBE0-D3(BJ)": 86.1, "r²SCAN-D4": 72.8, "LC-ωPBE-D3(BJ)": 125.7, "ωB97M-V in C-PCM": 93.1}, "range_over_the_methods_kJ_per_mol": 52.9, "that_range_as_percent_of_ωB97M-V's_barrier": 57, "by_ωB97M-V_it_runs": "from the separate reactants to saddle 3", "its_parts_by_ωB97M-V_kJ_per_mol": {"energy_in_a_vacuum": -21.8, "the_continuum": 52.6, "zero_point_energy": 6.0, "thermal_enthalpy": -4.2, "minus_T_times_entropy": 60.8}, "the_same_rise_by_the_structures'_B3LYP-D4_kJ_per_mol": 77.5}, "rates": [{"celsius": 25, "barrier_by_ωB97M-V_kJ_per_mol": 93.4, "log10_of_the_rate_per_second_with_1_mol_per_L_of_etchant": {"ωB97M-V": -3.6, "PBE0-D3(BJ)": -2.3, "r²SCAN-D4": 0.0, "LC-ωPBE-D3(BJ)": -9.2, "ωB97M-V in C-PCM": -3.5}, "log10_of_the_dilute_rate_constant_from_the_separate_reactants_by_ωB97M-V_L_per_mol_s": -3.6}, {"celsius": 80, "barrier_by_ωB97M-V_kJ_per_mol": 104.6, "log10_of_the_rate_per_second_with_1_mol_per_L_of_etchant": {"ωB97M-V": -2.6, "PBE0-D3(BJ)": -1.5, "r²SCAN-D4": 0.3, "LC-ωPBE-D3(BJ)": -7.4, "ωB97M-V in C-PCM": -2.7}}], "another_path": {"mechanism": "oxidation in several steps", "points": ["the reactants' complex", {"point": "saddle 4", "what": "Between the two ends of its descents, Si5–O6 forms, H10 moves from O9 to O1 and H22 moves from O6 to O9.", "unstable_mode_per_cm": "598i", "that_mode_mostly_changes": ["O9–H10", "O1–H10"], "free_energy_at_25_C_kJ_per_mol": {"ωB97M-V": 89.7, "PBE0-D3(BJ)": 83.3, "r²SCAN-D4": 70.9, "LC-ωPBE-D3(BJ)": 98.2, "ωB97M-V in C-PCM": 89.1}, "energy_without_thermal_terms_by_ωB97M-V_kJ_per_mol": 23.2, "centre": "Ge2", "centre's_charge": 0.74, "centre's_neighbours": [{"atoms": "Ge2–Si5", "group": "SiH₃(O), which leaves", "length_ang": 2.436, "bond_order": 0.85, "charge": 0.62}, {"atoms": "Ge2–O1", "group": "OH₂", "length_ang": 1.948, "bond_order": 0.55, "charge": -0.73, "hydrogen_bonds_accepted": 0, "angle_from_the_leaving_atom": 115}, {"atoms": "Ge2–O3", "group": "OH", "length_ang": 1.84, "bond_order": 0.75, "charge": -0.83, "hydrogen_bonds_accepted": 1, "angle_from_the_leaving_atom": 103}, {"atoms": "Ge2–Si4", "group": "SiH₃", "length_ang": 2.423, "bond_order": 0.95, "charge": 0.43, "angle_from_the_leaving_atom": 129}], "other_changing_bonds": [{"atoms": "O1–H10", "length_ang": 1.181, "bond_order": 0.45}, {"atoms": "Si5–O6", "length_ang": 1.897, "bond_order": 0.37}, {"atoms": "O9–H10", "length_ang": 1.245, "bond_order": 0.39}]}, "intermediate 2", "saddle 3", "the products' complex"], "barrier_at_25_C_kJ_per_mol": {"ωB97M-V": 93.4, "PBE0-D3(BJ)": 86.1, "r²SCAN-D4": 70.9, "LC-ωPBE-D3(BJ)": 125.7, "ωB97M-V in C-PCM": 89.2}}, "net_reaction": {"about": "That bond's reaction with the neutral reagent, between separate molecules in the continuum with no explicit water, each at 1 mol/L but for water, which is pure. The path's own products may differ from these, as by taking up water. Against eight measured equilibria, ωB97M-V's net reactions are 28 kJ/mol (109%) too favourable for the four in which HF replaces a borate's OH, and 6 (47%) off on average for the rest.", "smiles": "OO + [OH][Ge]([OH])([SiH3])[SiH3] >> O + [OH][Ge]([OH])([SiH3])[O][SiH3]", "free_energy_at_25_C_kJ_per_mol": {"ωB97M-V": -456.6, "PBE0-D3(BJ)": -434.8, "r²SCAN-D4": -448.8, "LC-ωPBE-D3(BJ)": -449.6, "CCSD(T)": -465.3, "ωB97M-V in C-PCM": -457.1}, "energy_without_thermal_terms_by_ωB97M-V_kJ_per_mol": -472.5}, "other_saddles_or_held_points": {"about": "These are the structures' own B3LYP-D4 energies, with no thermal terms, above the reactants' complex. None is on the paths above.", "list": [{"between": ["the products' complex", "an intermediate with the bond broken and nothing in its place"], "is_a_saddle": true, "energy_kJ_per_mol": 44.9, "changing_bonds_ang": ["Ge–O 2.57", "O–O 1.58"]}, {"between": ["an adduct", "an adduct"], "is_a_saddle": true, "energy_kJ_per_mol": 73.2, "changing_bonds_ang": ["O–H 1.34", "O–H 1.11"]}, {"between": ["the reactants' complex", "an adduct"], "is_a_saddle": true, "energy_kJ_per_mol": 74.6, "changing_bonds_ang": ["Ge–O 2.13", "O–H 1.51", "O–H 1.04", "O–H 1.31", "O–H 1.13"]}, {"between": ["intermediate 2", "an adduct"], "is_a_saddle": true, "energy_kJ_per_mol": 83.3, "changing_bonds_ang": ["Ge–O 2.72", "Si–O 2.46"]}]}, "starts_in_the_search": 9131, "series": ["Ge–SiH₃, with OH or SiH₃ on the centre, in which what changes is the number of SiH₃ groups on the centre", "Ge(SiH₃)–SiH₃, with H or OH on the centre, in which what changes is the number of OH groups on the centre", "Ge(SiH₃)–SiH₃, with OH or F on the centre, in which what changes is the number of F groups on the centre", "M(OH)₂ with two M′H₃ groups, one of which leaves, in which what changes is the elements M and M′", "Ge(SiH₃)(OH)₂–SiH₃ with each etchant"], "structures_ang": {"the separate cluster": ["O -0.869 -1.745 0.795", "Ge -0.064 -0.153 0.389", "O 0.074 0.758 1.970", "Si 2.197 -0.765 -0.128", "Si -1.464 1.079 -1.136", "H -1.830 -1.659 0.901", "H -0.764 1.171 2.234", "H 2.761 -1.532 1.010", "H 2.994 0.466 -0.354", "H 2.204 -1.599 -1.355", "H -0.835 2.392 -1.423", "H -1.609 0.303 -2.392", "H -2.795 1.282 -0.510"], "the reactants' complex": ["O -0.630 0.316 -1.504", "Ge 0.960 0.486 -0.579", "O 0.824 -0.679 0.820", "Si 0.829 2.750 0.218", "Si 2.773 -0.385 -1.894", "O -2.673 0.044 0.209", "O -3.110 -1.294 -0.106", "O -0.895 -2.754 0.334", "O -1.148 0.163 2.517", "H -0.666 -0.485 -2.052", "H 0.214 -0.330 1.520", "H -0.536 2.984 0.751", "H 1.100 3.675 -0.909", "H 1.837 2.947 1.288", "H 2.480 -1.800 -2.229", "H 4.018 -0.294 -1.094", "H 2.905 0.418 -3.134", "H -1.962 0.216 -0.474", "H -0.909 -3.293 1.139", "H -2.314 -1.858 0.121", "H -0.201 -2.065 0.496", "H -1.785 0.149 1.764", "H -1.111 1.089 2.799"], "saddle 1": ["O 0.126 -1.042 -1.854", "Ge 1.230 -0.502 -0.425", "O 2.866 -1.167 -0.935", "Si 1.425 1.845 -0.906", "Si 0.391 -1.579 1.573", "O 0.320 1.208 2.118", "O -0.571 0.072 1.966", "O -2.105 0.198 -1.859", "O -2.429 0.925 0.428", "H -0.052 -1.997 -1.834", "H 2.997 -2.068 -0.598", "H 1.861 2.039 -2.316", "H 0.116 2.516 -0.718", "H 2.433 2.460 -0.007", "H -1.005 -2.120 1.604", "H 1.068 -2.912 1.170", "H 1.176 -1.373 2.825", "H 0.584 1.147 3.053", "H -1.682 0.569 1.041", "H -2.014 0.979 -2.430", "H -1.211 -0.315 -1.901", "H -3.264 0.566 0.770", "H -2.262 0.549 -0.764"], "intermediate 1": ["O 0.109 -1.019 -1.841", "Ge 1.221 -0.475 -0.400", "O 2.844 -1.146 -0.935", "Si 1.411 1.871 -0.894", "Si 0.370 -1.570 1.588", "O 0.369 1.188 2.159", "O -0.546 0.069 2.012", "O -2.093 0.133 -1.891", "O -2.435 0.958 0.430", "H -0.041 -1.979 -1.844", "H 2.978 -2.047 -0.602", "H 1.823 2.062 -2.312", "H 0.106 2.543 -0.683", "H 2.435 2.484 -0.012", "H -1.032 -2.098 1.633", "H 1.017 -2.904 1.140", "H 1.187 -1.416 2.829", "H 0.692 1.082 3.071", "H -1.710 0.607 1.043", "H -2.027 0.902 -2.484", "H -1.154 -0.374 -1.905", "H -3.273 0.636 0.796", "H -2.252 0.493 -0.898"], "saddle 2": ["O 3.108 0.405 0.492", "Ge 1.311 0.109 0.305", "O 0.655 1.894 0.594", "Si 0.751 -1.039 2.347", "Si 0.656 -0.305 -1.998", "O -0.263 -2.473 -0.488", "O -0.756 -1.409 -1.345", "O -1.727 2.206 0.297", "O -2.625 -0.172 0.063", "H 3.501 0.733 -0.334", "H 0.938 2.288 1.436", "H -0.721 -1.191 2.439", "H 1.394 -2.378 2.364", "H 1.229 -0.259 3.521", "H 1.734 0.709 -2.455", "H -0.492 0.401 -2.655", "H 1.300 -1.498 -2.626", "H 0.009 -3.155 -1.127", "H -1.945 -0.673 -0.481", "H -0.585 2.081 0.441", "H -2.130 1.263 0.173", "H -3.456 -0.231 -0.434", "H -1.885 2.696 -0.528"], "intermediate 2": ["O -0.236 -1.593 -1.317", "Ge -0.811 -0.349 -0.063", "O 0.840 -0.398 1.118", "Si -2.086 -1.893 1.346", "Si -1.333 2.279 -0.783", "O 0.128 1.819 -1.611", "O 0.654 2.819 -2.586", "O 2.404 1.375 -0.039", "O 1.863 -2.801 1.463", "H 0.173 -1.136 -2.069", "H 1.545 0.217 0.747", "H -3.415 -2.161 0.730", "H -2.323 -1.306 2.694", "H -1.392 -3.199 1.525", "H -1.325 3.683 -1.357", "H -2.643 1.755 -1.247", "H -1.325 2.552 0.677", "H 1.249 -1.308 1.249", "H 0.134 3.622 -2.374", "H 3.127 1.001 -0.567", "H 1.697 1.594 -0.687", "H 1.619 -3.163 2.330", "H 1.457 -3.408 0.822"], "saddle 3": ["O 0.130 -3.071 0.717", "Ge -0.353 -1.294 0.945", "O -1.080 -1.013 -0.942", "Si -2.553 -1.661 1.943", "Si 1.818 0.420 1.195", "O 0.309 1.175 0.830", "O 0.398 2.745 0.608", "O 0.651 2.670 -2.117", "O 0.637 0.009 -2.536", "H 1.057 -3.145 0.439", "H -1.455 -1.811 -1.354", "H -3.326 -0.390 1.947", "H -3.332 -2.688 1.197", "H -2.396 -2.116 3.350", "H 2.032 -0.171 2.542", "H 2.475 -0.410 0.153", "H 2.642 1.680 1.234", "H 1.271 2.962 0.991", "H 0.538 2.764 -1.138", "H -0.118 3.115 -2.504", "H 0.630 1.000 -2.425", "H -0.400 -0.617 -1.607", "H 0.427 -0.151 -3.469"], "the products' complex": ["O 0.676 -0.970 1.615", "Ge 0.192 0.671 1.103", "O -1.589 0.853 1.137", "Si 1.304 2.367 2.363", "Si 0.085 1.752 -1.870", "O 0.621 0.740 -0.672", "O 1.376 -1.694 -1.805", "O -0.462 -2.782 -0.138", "O -2.666 -1.154 -0.375", "H 0.249 -1.681 1.078", "H -2.040 0.142 0.609", "H 0.846 2.281 3.768", "H 0.945 3.672 1.763", "H 2.760 2.117 2.258", "H -1.203 1.271 -2.426", "H 1.110 1.760 -2.940", "H -0.099 3.124 -1.336", "H 1.229 -0.822 -1.372", "H 2.292 -1.931 -1.591", "H 0.217 -2.562 -0.826", "H -0.461 -3.746 -0.044", "H -1.942 -1.823 -0.313", "H -3.442 -1.584 0.015"], "saddle 4": ["O -1.234 -0.120 1.209", "Ge -0.604 0.588 -0.492", "O -1.151 -0.862 -1.485", "Si -2.154 2.407 -0.894", "Si 1.817 0.561 -0.767", "O 2.082 0.090 1.051", "O 1.586 1.117 1.954", "O -0.092 -3.170 -0.423", "O 0.398 -1.797 1.817", "H -0.496 -0.963 1.583", "H -2.113 -0.924 -1.594", "H -2.062 3.370 0.231", "H -3.535 1.872 -0.995", "H -1.779 3.081 -2.162", "H 1.523 0.822 -2.266", "H 2.540 -0.732 -0.992", "H 2.515 1.859 -0.532", "H 0.690 -3.416 -0.939", "H 2.355 1.707 2.045", "H -1.300 0.545 1.916", "H -0.479 -2.389 -0.892", "H 1.188 -1.220 1.585", "H 0.305 -2.425 1.042"]}, "run_times": ["search by a learned potential (OrbMol-v2) plus a model of solvation, 4 runs (10 to 23 atoms): 35 to 1,186 s each on 16 vCPUs (AMD EPYC).", "convergence of saddles, with the descents to their ends, by B3LYP-D4 in C-PCM water, in PySCF, 12 runs (23 atoms): 73 to 854 s each on 8 vCPUs (AMD EPYC, Intel Xeon).", "relaxation of the lowest candidates by B3LYP-D4 in C-PCM water, in PySCF, 5 runs (23 atoms): 295 to 409 s each on 8 vCPUs (AMD EPYC).", "vibrations by B3LYP-D4 in C-PCM water, in PySCF, 10 runs (13 to 23 atoms): 110 to 818 s each on 16 vCPUs (AMD EPYC, Intel Xeon).", "def2-TZVPD single points in PySCF, in four functionals in SMD water, and in ωB97M-V also in C-PCM and a vacuum, 17 runs (3 to 23 atoms): 18 to 804 s each on 4 vCPUs (AMD EPYC, Intel Xeon).", "relaxation of the lowest candidates by B3LYP-D4 in C-PCM water, in PySCF, 5 runs (3 to 14 atoms): 17 to 191 s each on 4 vCPUs (AMD EPYC).", "vibrations by B3LYP-D4 in C-PCM water, in PySCF, 3 runs (3 to 10 atoms): 7 to 85 s each on 4 vCPUs (AMD EPYC).", "search by a learned potential (OrbMol-v2) plus a model of solvation, 2 runs (3 to 4 atoms): 10 to 60 s each on 4 vCPUs (AMD EPYC)."]}